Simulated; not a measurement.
{"formula": "V8Al4CN3", "space_group": "P-3m1", "property": "plasma frequency and Fermi velocity", "method": {"name": "r²SCAN", "program": "The DFT code and BoltzTraP2 26.3.1", "known_error": "In our tests on 28 metals, its plasma frequencies missed the measured ones by 13% in the median and were mostly too high, most of all in the magnets Fe and FeSn, at 1.7 and 2.6 times the measured."}, "notes": ["BoltzTraP2 interpolated the bands from 2961 irreducible k-points. The sums over the Fermi surface are at 300 K, without spin–orbit coupling, averaged over magnetic domains. The plasma frequency is Drude's, unscreened. All electrons are taken to have one mean free path λ, which isn't calculated. Correlations that make electrons heavier are left out.", "These are the figures of the magnetic order that is given, and can change much with that order."], "caution": "The crystal's structure or ground state is in some doubt; see the notes after the results.", "values": {"plasma_frequency_eV": 2.89, "rms_fermi_velocity_1e5_m_per_s": 2.61, "resistivity_times_mean_free_path_1e-16_ohm_m2": 17.6, "lowest_plasma_frequency_eV": 0.93, "highest_plasma_frequency_eV": 3.47, "resistivity_times_mean_free_path_along_best_axis_1e-16_ohm_m2": 12.4, "resistivity_times_mean_free_path_along_worst_axis_1e-16_ohm_m2": 102}, "structure": {"cell": {"a": 2.858, "c": 26.383}, "sites": [["V", "2d", "1/3", "2/3", 0.0431], ["V", "2d", "1/3", "2/3", 0.2065], ["V", "2d", "1/3", "2/3", 0.5432], ["V", "2d", "1/3", "2/3", 0.7078], ["Al", "2d", "1/3", "2/3", 0.3744], ["Al", "2d", "1/3", "2/3", 0.875], ["C", "1a", 0, 0, 0], ["N", "1b", 0, 0, 0.5], ["N", "2c", 0, 0, 0.2492]], "relaxed_in": "r²SCAN", "starting_structure": "a calculated one, made by putting other elements into a structure from the Materials Project or the Crystallography Open Database and relaxing it with the learned potential PET-OMat"}, "ground_state": {"method": "r²SCAN", "program": "dft", "energy_above_hull_meV_per_atom": 28, "magnetic_order": "antiferromagnetic"}, "notes_on_the_results": {"notes": ["The plasma frequency is 3.47 eV in the ab plane and 0.93 along c, with a root mean square of 2.89. On their own k-mesh, these sums have 0.55 states per eV and atom at the Fermi level.", "The resistivity times λ is 12.4 × 10⁻¹⁶ Ω m² in the ab plane and 102 along c, with a harmonic mean of 17.6.", "The remaining notes are on the crystal's structure and ground state.", "DFT often gives a metal weak moments that the real one lacks, so this one's may not be real.", "In its magnetic order, a distortion shifts atoms by up to 0.01 Å, which is averaged out in the structure that is given."]}, "run_times": {"this_property": ["r²SCAN single point with band energies, 17 runs (32 atoms, 300 k-points, spin-polarised): from 87 s (bands at 63 k-points) to 4.0 min (bands at 414 k-points) on 16 vCPUs (AMD EPYC), summing to 50 min.", "BoltzTraP2, band interpolation and Boltzmann transport, 5 runs (32 atoms, 32 bands): from 3 s (63 irreducible k-points) to 58 s (2,961 irreducible k-points) on 4 vCPUs (AMD EPYC), summing to 80 s.", "Together these used 13 vCPU-hours."]}}